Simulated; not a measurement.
{"formula": "La5Zn4Sn", "space_group": "P4/mmm", "property": "relaxed structure and formation energy", "method": {"name": "r²SCAN", "program": "dft", "known_error": "On alloys and other crystals with few anions or none in our tests, it missed measured formation enthalpies by 0.05 eV per atom and volumes by 1.5% on average. Its competing phases and elements may have used any of our builds. Put on one zero, their energies agreed within 0.13 meV per atom in nine of ten, but about one magnetic run in fifty ended in another state."}, "notes": ["A learned potential took the relaxation's first steps, and DFT finished it. No distortion of lower symmetry was looked for, except any that an order of spins or orbitals brings, so the crystal may be unstable against one.", "The values with spin–orbit coupling rest on a further run, with no atom moved and the spins started along c. All the others leave it out.", "The hull is built from a list of measured and predicted phases of these elements, in the same method. Most of those were relaxed by a learned potential and then loosely by DFT, which in a few left the potential's cell as it was.", "The states at the Fermi level are averaged over about 0.1 eV.", "A label such as La1 counts that element's sites, in the structure's order.", "The formation energy is relative to double hcp La, hcp Zn and grey Sn.", "Our list of phases has no other structure of this formula, so none was compared.", "r²SCAN puts grey tin, the reference for Sn, about 0.1 eV per atom too far below white tin, the metal (against the real difference in Mehl et al., arXiv:2010.07168). So a metal's formation energy can be about 0.1 eV too high for each Sn atom, as our fit to measured intermetallics also finds, with a wide scatter. That changes its energy above the hull only where elemental Sn is a competing phase."], "caution": "Some of these results are doubtful; see the notes after them.", "values": {"formation_energy_eV_per_atom": -0.423, "energy_above_hull_meV_per_atom": 54, "cohesive_energy_eV_per_atom": 3.3, "band_gap_eV": 0.0, "states_at_fermi_level_per_eV_per_atom": 0.78, "unenhanced_sommerfeld_coefficient_mJ_per_K2_per_mol_of_atoms": 1.84, "density_g_per_cm3": 6.53, "volume_Å3_per_atom": 27.33, "magnetic_order": "ferrimagnetic", "kind_of_order_is_decided_in_this_method": false, "net_moment_μB_per_formula_unit": 0.01, "formation_energy_with_spin_orbit_eV_per_atom": -0.424, "band_gap_with_spin_orbit_eV": 0.0, "states_at_fermi_level_with_spin_orbit_per_eV_per_atom": 0.78, "dimensions_of_bonding": 3, "is_polar": false, "nearest_neighbours_Å": {"La–Zn": 3.21, "La–Sn": 3.42}, "neighbours": {"La1": "8 Zn at 3.27 Å and 6 La (2 at 3.74 and 4 at 3.76 Å)", "La2": "8 Zn (4 at 3.21 and 4 at 3.23 Å) and 6 La (1 at 3.74 and 5 at 3.76 Å)", "La3": "4 Zn at 3.31 Å, 4 Sn at 3.42 Å and 5 La at 3.76 Å", "Zn1": "8 La (4 at 3.23 and 4 at 3.27 Å)", "Zn2": "8 La (4 at 3.21 and 4 at 3.31 Å)", "Sn": "8 La at 3.42 Å"}, "shortest_distances_of_other_pairs_Å": {"Zn–Zn": 3.64, "Sn–Sn": 3.76}, "lowest_mixture_of_other_formulas": [{"formula": "LaZn", "space_group": "Pm-3m", "share_of_atoms": 0.533, "formation_energy_eV_per_atom": -0.329, "structure_is_from": "the Materials Project"}, {"formula": "La5Sn3", "space_group": "P6_3/mcm", "share_of_atoms": 0.267, "formation_energy_eV_per_atom": -0.832, "structure_is_from": "the Materials Project"}, {"formula": "LaZn2", "space_group": "Imma", "share_of_atoms": 0.2, "formation_energy_eV_per_atom": -0.4, "structure_is_from": "the Materials Project"}], "energy_above_that_mixture_meV_per_atom": 54}, "structure": {"cell": {"a": 3.761, "c": 19.315}, "sites": [["La", "1a", 0, 0, 0], ["La", "2g", 0, 0, 0.1937], ["La", "2g", 0, 0, 0.3884], ["Zn", "2h", 0.5, 0.5, 0.0985], ["Zn", "2h", 0.5, 0.5, 0.2868], ["Sn", "1d", 0.5, 0.5, 0.5]], "relaxed_in": "r²SCAN", "before_relaxation": {"source": "a calculated one from the Alexandria database", "space_group": "P4/mmm", "cell": {"a": 3.764, "c": 19.353}, "sites": [["La", "1a", 0, 0, 0], ["La", "2g", 0, 0, 0.1942], ["La", "2g", 0, 0, 0.3898], ["Zn", "2h", 0.5, 0.5, 0.0979], ["Zn", "2h", 0.5, 0.5, 0.2882], ["Sn", "1d", 0.5, 0.5, 0.5]]}}, "notes_on_the_results": {"notes": ["The magnetic order is undecided, since the lowest states are too close to rank with confidence. DFT often gives a metal weak moments that the real one lacks, so this one's may not be real."]}, "run_times": {"relaxation_and_ground_state": ["The learned potential PET-MAD, first guess at the structure, which DFT may not use (10 atoms): 13 s on 4 vCPUs (AMD EPYC).", "r²SCAN single point, 9 runs (10 atoms): from 10 s (162 k-points, light settings) to 45 s (36 k-points, spin-polarised) on 4 vCPUs (AMD EPYC), summing to 4.3 min.", "r²SCAN single point, 3 runs (spin-polarised): from 11 s (20 atoms, 98 k-points, light settings) to 20 s (10 atoms, 507 k-points) on 16 vCPUs (AMD EPYC), summing to 43 s.", "r²SCAN relaxation (10 atoms, 144 k-points, spin-polarised, 4 steps): 24 s on 16 vCPUs (AMD EPYC).", "r²SCAN single point with band energies (10 atoms, 507 k-points, bands at 100 k-points, spin-polarised): 33 s on 16 vCPUs (AMD EPYC).", "r²SCAN single point with density of states (10 atoms, 98 k-points, 784-point k-mesh for the density of states, spin-polarised): 23 s on 16 vCPUs (AMD EPYC).", "r²SCAN+SOC single point with density of states (10 atoms, 98 k-points, 784-point k-mesh for the density of states): 68 s on 16 vCPUs (AMD EPYC).", "Together these used 69 vCPU-minutes."]}}